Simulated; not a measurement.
{"film": "amorphous In–Ga oxide (In:Ga = 1:1)", "defect": "an oxygen vacancy", "method": "Plane-wave PAW DFT in VASP 6.6.1, with the potentials In_d, Ga_d_GW, Zn, O and H, at 450 eV, in a periodic amorphous cell of about 72 metal atoms, made self-consistent at the one k-point (¼, ¼, ¼). Each run begins with a rough one in PBEsol, which in a charged cell gives a BRMIX warning, as it starts from neutral atoms. Every run is a single point at a structure that r²SCAN relaxed in our DFT code, in a cell that a learned potential had quenched. A defect's structure is a minimum from a search about one site. It needn't be the lowest there, nor its charge the stable one. The cell has one defect for about 100 O, and a uniform background cancels any charge. Its O are matched to the perfect film's by the least movement, which also names any vacant site, and a distance from the defect is from the nearest of that site and its H. The O K edge is the absorption of X-rays by one O's 1s electron, in the dipole approximation, as the mean of three polarisations. The cell is made self-consistent, without spin, with a whole 1s electron or half of one taken from that O and from the cell, in the meta-GGA r²SCAN or LAK. With that density held, the empty levels are found at four special k-points. A line's energy is its level, plus the cost in total energy of the whole hole in the same functional, plus one constant for each method, which puts crystalline ZnO's highest peak at 537.6 eV, the median of seven published spectra, which span 1.1 eV. Lines are Gaussians, 1 eV wide at half height, and there are no vibrations or excitations of a second electron. Everything is for 528 to 548 eV. The edge is where the cross-section first reaches 0.25 Mb, the mean energy is weighted by it, and a peak is a maximum that stands out by 3% of the highest. An initial-state shift is the depth of r²SCAN's 1s level with no hole, less the mean in the perfect cell. For that, the levels of the half of the atoms that lie furthest from the defect are aligned with the perfect cell's. The O is the hydroxyl's, or at a vacancy the one within 4 Å whose level the vacancy changes most, up or down. It's compared with the O at the same site of the perfect film. A film's spectrum would be the mean over all its O. The initial-state shifts aren't corrected for the charged defect's periodic images or background. In, Ga and Zn count as bonded to O within 2.65, 2.35 and 2.5 Å, and to H within 2.45, 2.2 and 2.25, and H to O within 1.3.", "film's_making": "The film is modelled by 8 cubic, periodic and stoichiometric cells of 180 atoms, with no surface and no hydrogen of their own. A learned potential cooled each from a melt, at 10 K/ps from 1,900 to 700 K, at no pressure. r²SCAN relaxed the cells to zero pressure, though a cube keeps a shear stress of about 1 GPa, and aged them: it put a vacancy (neutral, and +2) or a proton at each O, or a hydride beside each metal atom, relaxed, undid that and relaxed again, and kept any form that was over 0.04 eV lower with no O–O or metal–metal bond. A wider search can still find lower ones. A sputtered or ALD film isn't made so, and its structure may differ.", "known_errors": "At three sites in r²SCAN with a whole hole, a 3×3×3 mesh in place of the four k-points changed the cross-section by 1% on average, and moved the edge and peaks by at most 0.1 eV, though a faint peak can come or go. No larger cell was tried, and no second code has repeated a spectrum.", "lab_check": "Six measured peaks of crystalline β-Ga₂O₃, In₂O₃ and Mg(OH)₂ were compared with our nearest ones. On the scale that we had fixed beforehand, from the highest peaks of ZnO and MgO, r²SCAN's with a whole hole were 1.0 eV off on average, or 30% of the peaks' spacing, which misses our bar of 15%. That matched different peaks of MgO, so after seeing the spectra we set the scale here on ZnO alone. On it the miss is 0.5 eV (15%) with a whole hole in either functional, which is no fresh test. Half a hole does as well on the oxides, but gives no separate first peak in the hydroxide. The heights weren't checked, and we found no measured spectrum of a film like these or of a defect.", "series": "O K edges: oxygen vacancies in amorphous In–Ga oxide (In:Ga = 1:1)", "cell": {"name": "cell 2, site 105", "atoms_with_no_defect": "In36 Ga36 O108", "side_Å": 13.21, "film's_density_g/cm³": 6.02}, "charge": "+2", "metals_about_the_vacant_site_in_the_perfect_film": "InGa2", "atoms_within_4_Å_of_the_defect_or_described_below,_by_their_numbers_in_this_cell,_xyz_in_Å": "the vacant site: 0.00 0.00 0.00; O 91: 0.75 -1.67 -0.54; O 140: -0.95 1.62 1.11; Ga 52: 0.86 1.66 1.42; Ga 42: 0.00 1.78 -1.53; O 161: 1.48 1.97 -0.32; Ga 67: 2.22 -1.14 0.58; O 135: 1.94 0.24 1.90; Ga 60: 0.71 -1.34 -2.37; O 128: 0.68 0.52 -2.80; O 117: -1.86 1.57 -1.71; In 29: -2.33 0.21 2.02; O 167: 1.46 -2.33 1.91; O 164: -2.34 -1.07 -2.19; O 127: 3.33 -0.33 -0.66; O 143: -1.39 -1.96 2.42; In 12: 0.02 -3.43 0.57; O 147: -1.96 -3.03 0.01; Ga 43: -3.35 0.23 -1.39; O 79: -3.62 0.52 0.43", "about_this_form": ["The perfect film here is a lower form of the cell, to which the search for this defect led."], "O": "atom 140", "is": "the most changed O within 4 Å", "neighbours_(and_how_many_O_each_metal_has)": "Ga at 1.83 Å (4 O), In at 2.14 Å (4 O), In at 2.17 Å (6 O)", "from_the_defect_Å": 2.18, "in_the_perfect_film": "Ga at 1.82 Å (4 O), In at 2.04 Å (4 O), In at 2.16 Å (5 O)", "moved_from_there_Å": 0.48, "initial-state_shift_in_r²SCAN_eV": 0.52, "of_which_the_change_from_the_perfect_film_eV": 0.51, "absorption_in_the_perfect_film": {"cross-section_in_Mb_at_every_0.5_eV_from_528_eV": {"r²SCAN, whole hole": "0.00 0.00 0.00 0.00 0.00 0.01 0.03 0.08 0.18 0.39 0.63 0.75 0.86 1.01 0.98 0.91 0.91 0.85 0.82 0.88 0.80 0.66 0.62 0.63 0.53 0.42 0.36 0.36 0.37 0.38 0.39 0.38 0.35 0.31 0.28 0.27 0.27 0.28 0.28 0.29 0.31", "r²SCAN, half a hole": "0.00 0.00 0.00 0.00 0.00 0.02 0.05 0.11 0.22 0.40 0.56 0.59 0.65 0.85 0.99 0.99 1.02 1.04 1.11 1.11 0.95 0.87 0.95 0.87 0.67 0.53 0.47 0.46 0.48 0.51 0.50 0.47 0.42 0.36 0.33 0.31 0.31 0.30 0.31 0.33 0.34", "LAK, whole hole": "0.00 0.00 0.00 0.00 0.00 0.01 0.03 0.09 0.20 0.40 0.64 0.76 0.86 0.98 0.95 0.91 0.88 0.78 0.77 0.82 0.75 0.64 0.63 0.62 0.51 0.40 0.36 0.34 0.35 0.37 0.39 0.37 0.33 0.29 0.27 0.26 0.26 0.27 0.27 0.29 0.31"}, "peaks_in_eV_(and_Mb)": {"r²SCAN, whole hole": "534.7 (1.02), 537.5 (0.88), 543.0 (0.39)", "r²SCAN, half a hole": "537.2 (1.13), 539.1 (0.95), 542.5 (0.51)", "LAK, whole hole": "534.6 (0.99), 537.5 (0.82), 543.0 (0.39)"}, "edge_eV": {"r²SCAN, whole hole": 532.19, "r²SCAN, half a hole": 532.1, "LAK, whole hole": 532.16}, "mean_energy_eV": {"r²SCAN, whole hole": 538.34, "r²SCAN, half a hole": 538.66, "LAK, whole hole": 538.3}}, "absorption_with_the_defect": {"cross-section_in_Mb_at_every_0.5_eV_from_528_eV": {"r²SCAN, whole hole": "0.00 0.00 0.00 0.00 0.00 0.01 0.03 0.10 0.25 0.57 0.99 1.14 1.02 0.93 0.82 0.77 0.75 0.70 0.77 0.77 0.63 0.53 0.53 0.58 0.53 0.45 0.42 0.40 0.34 0.32 0.35 0.38 0.38 0.36 0.35 0.31 0.30 0.31 0.31 0.32 0.36", "r²SCAN, half a hole": "0.00 0.00 0.00 0.00 0.00 0.02 0.06 0.14 0.28 0.53 0.87 1.00 0.95 0.96 0.97 0.98 0.89 0.84 0.97 0.99 0.82 0.73 0.76 0.77 0.70 0.60 0.53 0.45 0.39 0.41 0.46 0.47 0.46 0.44 0.39 0.36 0.34 0.33 0.33 0.35 0.39", "LAK, whole hole": "0.00 0.00 0.00 0.00 0.00 0.01 0.04 0.11 0.29 0.67 1.07 1.13 0.98 0.88 0.77 0.70 0.68 0.67 0.73 0.71 0.60 0.54 0.55 0.57 0.50 0.43 0.42 0.39 0.33 0.31 0.35 0.39 0.38 0.35 0.32 0.30 0.29 0.30 0.30 0.32 0.36"}, "peaks_in_eV_(and_Mb)": {"r²SCAN, whole hole": "533.4 (1.15), 537.3 (0.79), 539.5 (0.58), 543.7 (0.39)", "r²SCAN, half a hole": "533.4 (1.00), 535.4 (0.98), 537.3 (1.01), 539.3 (0.78), 543.4 (0.47)", "LAK, whole hole": "533.3 (1.15), 537.2 (0.75), 539.4 (0.57), 543.7 (0.39)"}, "edge_eV": {"r²SCAN, whole hole": 532.01, "r²SCAN, half a hole": 531.92, "LAK, whole hole": 531.92}, "mean_energy_eV": {"r²SCAN, whole hole": 538.23, "r²SCAN, half a hole": 538.47, "LAK, whole hole": 538.17}}, "change_from_the_perfect_film_eV": {"edge": {"r²SCAN, whole hole": -0.19, "r²SCAN, half a hole": -0.17, "LAK, whole hole": -0.24}, "mean energy": {"r²SCAN, whole hole": -0.11, "r²SCAN, half a hole": -0.19, "LAK, whole hole": -0.13}}, "run_times": ["r²SCAN ground state, with core levels and field gradients, in VASP, 2 runs (179 to 180 atoms): 695 to 965 s each on 16 vCPUs (AMD EPYC).", "r²SCAN single point with a core hole, and its absorption at that density, in VASP, 2 runs (179 to 180 atoms): 2,931 to 4,691 s each on 16 vCPUs (AMD EPYC, Intel Xeon).", "r²SCAN single point with half a core hole, and its absorption at that density, in VASP, 2 runs (179 to 180 atoms): 1,687 to 2,128 s each on 16 vCPUs (AMD EPYC, Intel Xeon).", "LAK single point with a core hole, and its absorption at that density, in VASP, 2 runs (179 to 180 atoms): 3,420 to 5,120 s each on 16 vCPUs (AMD EPYC, Intel Xeon).", "LAK ground state, with core levels and field gradients, in VASP, 2 runs (179 to 180 atoms): 857 to 1,140 s each on 16 vCPUs (AMD EPYC)."]}